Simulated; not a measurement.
{"conductor": "Al (fcc)", "boundary": "Σ19 (331)[1-10] symmetric tilt boundary", "disorientation_deg": 26.5, "guest": "Cu", "series": ["The resistance that guests add to the Σ19 (331)[1-10] symmetric tilt boundary of Al (fcc)", "The resistance that Cu adds to conductors' grain boundaries"], "method": "Landauer transmission at zero bias between two semi-infinite perfect crystals, from plane-wave PAW DFT in our DFT code, in r²SCAN, PBEsol and LAK (the meta-GGA of Lebeda, Aschebrock and Kümmel), all on one structure. The junction's potential comes from a slab of 54 atoms, with about 15 Å or more of each crystal, k-points that span 38 Å or more, a Gaussian smearing of 0.1 eV and no search for lower electronic states. Each crystal's potential comes from a bulk run of its own. The plane waves fade out smoothly around 450 eV in r²SCAN, 360 eV in PBEsol and 570 eV in LAK. The conductance per area, G, is averaged over the electrons' energies at 300 K, with the atoms at rest, and is summed over 1,998 inequivalent k-points in r²SCAN, which the program refined. With G₁ and G₂ the perfect crystals' ballistic conductances, the specific resistance is 1/G − (1/G₁ + 1/G₂)/2, a formula that takes the arriving electrons' directions to be randomised. 1 fΩ m² is 10⁻¹⁵ Ω m². Those sizes and methods are of the cell with 5.75 guests per nm². The clean boundary has the same cutoffs, in its own repeat.", "structure_found_by": "The clean boundary is flat, ordered and at 0 K. 1,290 trials on interatomic potentials, ranked by the learned potential PET-MAD, proposed its forms. r²SCAN relaxed the best in a periodic bicrystal, whose boundaries are about 14 Å apart, and this is the lowest that ended soundly, or the simplest that ties with it. It was then set between two perfect crystals at r²SCAN's lattice, which were held at the offset of that bicrystal's grains, and r²SCAN relaxed the 20 Å between them again, in a slab with about 7 Å or more of each. At 1.15 guests per nm², a learned potential proposed the guest's sites, r²SCAN relaxed 8 of them, and the lowest sound one was taken. Each denser cell starts from that site in a smaller repeat, with no new search, so it needn't be the lowest form at its coverage, and whether it would form wasn't calculated. Every cell was relaxed as a bicrystal with guests at one of its two boundaries, whose grains could part and slide, and then between perfect crystals as the clean one was. The guests are an ordered array, and not a random one. The dilute guest had no moment over 0.1 μB, so no cell has spin.", "tests": "On 15 ordered grain boundaries in 11 conductors, 25 Å of each crystal in the slab changed the resistance by at most 0.5%. Relaxing a region about 10 Å thicker around each of those boundaries changed its resistance by at most 2%. As a second code, SIESTA with TBtrans repeated 200 of our smaller ordered boundaries in PBEsol, on the same structures and by the same formula. Of those, 95 had a guest, and 183 were drawn at random. It gave no result on 2 more. Our DFT code's whole resistance differed from SIESTA's by a median 1.3%, and by at most 20%. In seven null tests, in which the guest was the host's own atom in a shaken supercell, the resistance came within 1.5% of the clean boundary's, and our margin for a real change is twice that. Without the refined run, what the guests add in the main method moved by a median 0.2% of the clean boundary's resistance, and by at most 3%, in 51 cells of 19 cases. A null test at copper's coherent twin was then 3.6% off, so without that run the margin is 7% at a boundary that reflects under a tenth.", "lab_check": "We found no usable measurement of what a known amount of an impurity adds to a boundary's resistance. On elemental metals' clean boundaries this method missed its lab check, as in earlier studies, since real polycrystals resisted up to several times as much.", "the_dilute_site": {"about": "In r²SCAN, PBEsol and RPBE, on r²SCAN's structures, scaled to each method's lattice, at a fixed length and at 0 K. A negative energy favours the boundary over the guest's lowest site in the bulk. In 20 tests, twice the area moved such an energy by about 0.04 eV on average (3 to 6% of the mean size), and by 0.2 eV at most. The lab check above isn't of these energies.", "sort": "an added atom", "distance_from_the_boundary's_plane_A": 0.0, "segregation_energy_eV": {"r²SCAN": -0.35, "PBEsol": -0.4, "RPBE": -0.29}}, "by_coverage": [{"guests_per_nm2": 1.15, "guests'_spacing_along_their_rows_and_between_those_A": [9.4, 9.3], "doubts": ["Some of these results are doubtful; see the notes after them."], "results": {"r²SCAN": {"specific_resistance_fOhm_m2": 0.395, "conductance_per_fOhm_m2": 0.8909, "perfect_crystal's_ballistic_conductance_per_fOhm_m2": 1.37, "percent_of_channels_reflected": 35.2, "program's_estimate_of_the_k_sum's_error_in_the_conductance_percent": 0.7}, "PBEsol": {"specific_resistance_fOhm_m2": 0.358, "conductance_per_fOhm_m2": 0.957, "perfect_crystal's_ballistic_conductance_per_fOhm_m2": 1.46, "percent_of_channels_reflected": 34.3, "program's_estimate_of_the_k_sum's_error_in_the_conductance_percent": 0.7}, "LAK": {"specific_resistance_fOhm_m2": 0.404, "conductance_per_fOhm_m2": 0.8719, "perfect_crystal's_ballistic_conductance_per_fOhm_m2": 1.35, "percent_of_channels_reflected": 35.2, "program's_estimate_of_the_k_sum's_error_in_the_conductance_percent": 0.7}}, "clean_boundary's_specific_resistance_fOhm_m2": {"r²SCAN": 0.373, "PBEsol": 0.338, "LAK": 0.382}, "added_resistance_fOhm_m2": {"r²SCAN": 0.022, "PBEsol": 0.02, "LAK": 0.022}, "added_as_percent_of_the_clean": {"r²SCAN": 6, "PBEsol": 6, "LAK": 6}, "agreement": "All 3 methods with a value have it raise the resistance, by 6%.", "in_r²SCAN": {"guest's_neighbours_within_1.25_times_its_shortest_bonds_A": {"Al": [2.35, 2.35, 2.52, 2.52, 2.52, 2.52, 2.67, 2.67]}, "widening_over_the_clean_boundary_A": 0.11, "grains'_slide_from_the_start_A": 0.0, "largest_change_in_a_distance_under_3.5_A_from_the_start_A": 0.04, "guest's_Bader_charge_e": "left out, as the program doubted its basins"}, "notes_on_the_results": {"doubts": ["In r²SCAN and PBEsol and LAK this cell or the clean one lacks the second, refined self-consistent run, so their difference is less sure."]}}, {"guests_per_nm2": 2.88, "guests'_spacing_along_their_rows_and_between_those_A": [5.6, 6.1], "doubts": ["Some of these results are doubtful; see the notes after them."], "results": {"r²SCAN": {"specific_resistance_fOhm_m2": 0.429, "conductance_per_fOhm_m2": 0.8642, "perfect_crystal's_ballistic_conductance_per_fOhm_m2": 1.37, "percent_of_channels_reflected": 37.1, "program's_estimate_of_the_k_sum's_error_in_the_conductance_percent": 0.6}, "PBEsol": {"specific_resistance_fOhm_m2": 0.391, "conductance_per_fOhm_m2": 0.9284, "perfect_crystal's_ballistic_conductance_per_fOhm_m2": 1.46, "percent_of_channels_reflected": 36.3, "program's_estimate_of_the_k_sum's_error_in_the_conductance_percent": 0.6}, "LAK": {"specific_resistance_fOhm_m2": 0.439, "conductance_per_fOhm_m2": 0.8455, "perfect_crystal's_ballistic_conductance_per_fOhm_m2": 1.35, "percent_of_channels_reflected": 37.1, "program's_estimate_of_the_k_sum's_error_in_the_conductance_percent": 0.6}}, "clean_boundary's_specific_resistance_fOhm_m2": {"r²SCAN": 0.373, "PBEsol": 0.338, "LAK": 0.382}, "added_resistance_fOhm_m2": {"r²SCAN": 0.056, "PBEsol": 0.053, "LAK": 0.057}, "added_as_percent_of_the_clean": {"r²SCAN": 15, "PBEsol": 16, "LAK": 15}, "agreement": "All 3 methods with a value have it raise the resistance, by 15% to 16%.", "in_r²SCAN": {"guest's_neighbours_within_1.25_times_its_shortest_bonds_A": {"Al": [2.37, 2.37, 2.52, 2.52, 2.55, 2.55, 2.67, 2.67]}, "widening_over_the_clean_boundary_A": 0.26, "grains'_slide_from_the_start_A": 0.01, "largest_change_in_a_distance_under_3.5_A_from_the_start_A": 0.12, "guest's_Bader_charge_e": "left out, as the program doubted its basins"}, "notes_on_the_results": {"doubts": ["In r²SCAN and PBEsol and LAK this cell or the clean one lacks the second, refined self-consistent run, so their difference is less sure."]}}, {"guests_per_nm2": 5.75, "guests'_spacing_along_their_rows_and_between_those_A": [2.8, 6.2], "doubts": ["Some of these results are doubtful; see the notes after them."], "results": {"r²SCAN": {"specific_resistance_fOhm_m2": 0.461, "conductance_per_fOhm_m2": 0.8401, "perfect_crystal's_ballistic_conductance_per_fOhm_m2": 1.37, "percent_of_channels_reflected": 38.7, "program's_estimate_of_the_k_sum's_error_in_the_conductance_percent": 0.6}, "PBEsol": {"specific_resistance_fOhm_m2": 0.421, "conductance_per_fOhm_m2": 0.9026, "perfect_crystal's_ballistic_conductance_per_fOhm_m2": 1.46, "percent_of_channels_reflected": 38.0, "program's_estimate_of_the_k_sum's_error_in_the_conductance_percent": 0.6}, "LAK": {"specific_resistance_fOhm_m2": 0.471, "conductance_per_fOhm_m2": 0.823, "perfect_crystal's_ballistic_conductance_per_fOhm_m2": 1.34, "percent_of_channels_reflected": 38.8, "program's_estimate_of_the_k_sum's_error_in_the_conductance_percent": 0.6}}, "clean_boundary's_specific_resistance_fOhm_m2": {"r²SCAN": 0.373, "PBEsol": 0.338, "LAK": 0.382}, "added_resistance_fOhm_m2": {"r²SCAN": 0.088, "PBEsol": 0.083, "LAK": 0.089}, "added_as_percent_of_the_clean": {"r²SCAN": 23, "PBEsol": 25, "LAK": 23}, "agreement": "All 3 methods with a value have it raise the resistance, by 23% to 25%.", "in_r²SCAN": {"guest's_neighbours_within_1.25_times_its_shortest_bonds_A": {"Al": [2.42, 2.42, 2.58, 2.58, 2.58, 2.58, 2.63, 2.63], "Cu": [2.82, 2.82]}, "widening_over_the_clean_boundary_A": 0.53, "grains'_slide_from_the_start_A": 0.0, "largest_change_in_a_distance_under_3.5_A_from_the_start_A": 0.17, "guest's_Bader_charge_e": "left out, as the program doubted its basins"}, "notes_on_the_results": {"doubts": ["In r²SCAN and PBEsol and LAK this cell or the clean one lacks the second, refined self-consistent run, so their difference is less sure."]}}], "the_boundary": {"about": "In r²SCAN, for the clean boundary in the periodic bicrystal. A bond joins atoms within 3.41 Å. An atom is disturbed if its neighbours lie, as a root mean square, over a tenth of the shortest bond from their places in either grain.", "lattice_constants_A": [3.995, 3.995, 3.995], "energy_J_m2": 0.6, "excess_volume_A3_per_A2": 0.47, "repeat's_area_A2": 17.4, "the_boundary's_plane_is": "a mirror", "disturbed_atoms_per_nm2": 28.8, "net_bonds_missing_per_nm2": 17.3, "shortest_distances_A": {"bicrystal": {"Al–Al": 2.59}, "bulk": {"Al–Al": 2.82}}}, "structure_at_5.75_guests_per_nm2": {"guest's_place_among_the_atoms_between_counted_from_0": 11, "repeat_in_the_plane_A": [[2.8246, 0.0, 0.0], [-1.4123, 6.1562, 0.0]], "lower_crystal": {"fills_the_heights_below_A": 4.32, "vectors_A": [[-2.8246, 0.0, 0.0], [-1.4123, -6.1562, 0.0], [1.4123, 2.2681, 0.9164]], "atoms_A": [["Al", 0.015, 4.216, 7.528]]}, "atoms_between_A": [["Al", 0.015, 3.569, 4.788], ["Al", 1.427, 5.834, 5.697], ["Al", 1.427, 1.939, 6.605], ["Al", 0.015, 4.215, 7.517], ["Al", 0.015, 0.321, 8.461], ["Al", 1.427, 2.591, 9.32], ["Al", 0.015, 4.856, 10.275], ["Al", 0.015, 1.002, 11.218], ["Al", 1.427, 3.208, 12.04], ["Al", 0.015, 5.584, 12.997], ["Al", 0.015, 1.693, 14.356], ["Cu", 1.427, 3.913, 14.356], ["Al", 0.015, 5.584, 15.714], ["Al", 1.427, 3.209, 16.671], ["Al", 0.015, 1.002, 17.493], ["Al", 0.015, 4.857, 18.437], ["Al", 1.427, 2.592, 19.391], ["Al", 0.015, 0.323, 20.25], ["Al", 0.015, 4.216, 21.194], ["Al", 1.427, 1.94, 22.106], ["Al", 1.427, 5.835, 23.014], ["Al", 0.015, 3.57, 23.924]], "upper_crystal": {"fills_the_heights_above_A": 24.391, "vectors_A": [[2.8246, 0.0, 0.0], [1.4123, 6.1562, 0.0], [-1.4123, -2.2681, 0.9164]], "atoms_A": [["Al", 0.015, 4.217, 21.183]]}}, "run_times": ["r²SCAN relaxation between two leads, in our DFT code, 2 runs (37 to 38 atoms): 9 to 42 s each on 16 vCPUs (AMD EPYC, AMD EPYC 9755).", "r²SCAN relaxation of a bicrystal and its third vector, in our DFT code, 2 runs (150 to 151 atoms): 17 to 52 s each on 32 vCPUs (AMD EPYC).", "r²SCAN relaxation between two leads, in our DFT code (186 atoms): 148 s on 32 vCPUs (AMD EPYC 9755).", "r²SCAN transmission in our DFT code, 2 runs (107 to 266 atoms): 84 to 256 s each on one H100.", "PBEsol transmission in our DFT code, 2 runs (107 to 266 atoms): 57 to 172 s each on one H100.", "LAK transmission in our DFT code, 2 runs (107 to 266 atoms): 99 to 359 s each on one H100.", "r²SCAN transmission in our DFT code, 2 runs (53 to 54 atoms): 209 to 945 s each on 16 vCPUs (AMD EPYC, AMD EPYC 9755).", "PBEsol transmission in our DFT code, 2 runs (53 to 54 atoms): 206 to 445 s each on 16 vCPUs (AMD EPYC).", "LAK transmission in our DFT code, 2 runs (53 to 54 atoms): 291 to 691 s each on 16 vCPUs (AMD EPYC).", "r²SCAN relaxation of a bicrystal and its third vector, in our DFT code, 4 runs (30 to 61 atoms): 7 to 27 s each on 16 vCPUs (AMD EPYC, AMD EPYC 9755, Intel Xeon).", "r²SCAN relaxation between two leads, in our DFT code (75 atoms): 12 s on one H100."]}